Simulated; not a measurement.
{"formula": "RbLiSeF6", "space_group": "P312", "property": "electric field gradients and quadrupole couplings", "method": {"name": "r²SCAN", "program": "dft", "known_error": "In our tests on 74 crystals, 83 quadrupole couplings of various elements lay typically 10% from the measured ones, and within 25% four times in five, though small ones can be far off."}, "notes": ["The gradients are for atoms at rest. Vzz is the tensor's principal value of largest size. A coupling is the size of eQVzz/h, for the isotope's tabulated quadrupole moment Q (Stone, IAEA, INDC(NDS)-0833, 2021).", "The remaining notes are on the crystal's structure and ground state.", "The gap of a halide in r²SCAN is typically 25 to 35% too narrow, by our tests."], "structure": {"cell": {"a": 5.294, "c": 6.139}, "sites": [["Rb", "1a", 0, 0, 0], ["Li", "1d", "1/3", "2/3", 0.5], ["Se", "1f", "2/3", "1/3", 0.5], ["F", "6l", 0.3843, 0.013, 0.6799]], "relaxed_in": "r²SCAN", "starting_structure": "a calculated one from the Alexandria database"}, "values": {"sites": {"Rb": {"Vzz_1e21_V_per_m2": -5.21, "asymmetry": 0.0, "isotope": "87Rb", "quadrupole_coupling_size_MHz": 16.8, "highest_NQR_line_MHz": 8.41}, "Li": {"Vzz_1e21_V_per_m2": -0.011, "asymmetry": 0.0, "Vzz_axis": "along c", "isotope": "7Li", "quadrupole_coupling_size_MHz": 0.011, "highest_NQR_line_MHz": 0.005}, "Se": {"Vzz_1e21_V_per_m2": 0.093, "asymmetry": 0.0}, "F": {"Vzz_1e21_V_per_m2": 12.6, "asymmetry": 0.07}}}, "ground_state": {"method": "r²SCAN", "program": "dft", "energy_above_hull_meV_per_atom": 100, "magnetic_order": "none"}, "run_times": {"this_property": ["r²SCAN single point with electric field gradients (9 atoms, 294 k-points): 15 s on 4 vCPUs (Intel Xeon)."]}}